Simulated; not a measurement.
{"formula": "CsSbBrF3", "space_group": "P-1", "property": "effective masses", "method": {"name": "r²SCAN without spin–orbit coupling or phonons, as the bare bands' conductivity masses, averaged over each edge's carriers at 300 K", "program": "The DFT code and BoltzTraP2 26.3.1", "known_error": "We have no test on bands as narrow as its holes', whose masses depend strongly on the functional, and whose real carriers often hop as small polarons, while in our tests the electrons' masses of 12 semiconductors were 8% off HSE06's."}, "notes": ["A carrier's mass is the harmonic mean over directions.", "The distance to the next band is the least at one k-point, among the states within 0.1 eV of the edge.", "Spin–orbit coupling on its heavy atoms can change the masses markedly.", "Values are capped at 50 mₑ. A heavier mass is only rough, and the interpolation's noise can make it far too light.", "Coordinates of k are in the reciprocal axes of the conventional cell.", "The remaining notes are on the crystal's structure and ground state.", "The gap of a halide in r²SCAN is typically 25 to 35% too narrow, by our tests."], "structure": {"cell": {"a": 4.614, "b": 8.044, "c": 9.257, "alpha": 111.65, "beta": 99.09, "gamma": 103.37}, "sites": [["Cs", "2i", 0.0094, 0.1801, 0.3453], ["Sb", "2i", 0.3217, 0.6484, 0.203], ["Br", "2i", 0.4441, 0.268, 0.0631], ["F", "2i", 0.2302, 0.2774, 0.7118], ["F", "2i", 0.3097, 0.6164, 0.4043], ["F", "2i", 0.3895, 0.9197, 0.3184]], "relaxed_in": "r²SCAN", "starting_structure": "a calculated one from the Open Quantum Materials Database"}, "values": {"electron_mass_mₑ": 1.2, "electron_masses_by_direction_mₑ": {"at 12° from a": 0.71, "at 18° from the normal to the ac plane": 1.2, "at 12° from the normal to the ab plane": 3.5}, "electron_density_of_states_mass_mₑ": 1.4, "effective_density_of_conduction_states_at_300_K_per_cm3": 4e+19, "conduction_bottom_at": "zone-boundary point k = (0, 0.5, −0.5)", "distance_to_the_next_conduction_band_eV": 0.59, "hole_mass_mₑ": 6.4, "hole_masses_by_direction_mₑ": {"at 12° from [110]": 2.6, "at 8° from a": 14, "at 4° from the normal to the ab plane": "over 50"}, "hole_density_of_states_mass_mₑ": 10, "effective_density_of_valence_states_at_300_K_per_cm3": 8.2e+20, "valence_top_at": "zone-boundary point k = (0, 0, 0.5)", "distance_to_the_next_valence_band_eV": 0.1}, "ground_state": {"method": "r²SCAN", "program": "dft", "energy_above_hull_meV_per_atom": 0, "magnetic_order": "none"}, "notes_on_the_results": {"notes": ["Holes, whose edge lies at the zone-boundary point k = (0, 0, 0.5): 2.57 mₑ at 12° from [110], 14.4 at 8° from a and 86 at 4° from the normal to the ab plane, with a harmonic mean of 6.39. Their density-of-states mass, with all bands and valleys, is 10.2 mₑ. At the edge's own wavevector, the next band lies 0.45 eV lower. Among the states within 0.1 eV of the edge, that vertical distance falls to about 0.10 eV."]}, "run_times": {"this_property": ["r²SCAN single point with band energies, 5 runs (12 atoms, 45 k-points): from 8 s (bands at 303 k-points) to 21 s (bands at 320 k-points) on 16 vCPUs, summing to 74 s.", "r²SCAN single point with band energies (12 atoms, 45 k-points, bands at 1 k-point): 14 s on 4 vCPUs (Intel Xeon).", "BoltzTraP2, band interpolation and Boltzmann transport (12 atoms, 5 bands, 588 irreducible k-points): 11 s on 4 vCPUs (AMD EPYC).", "Together these used 21 vCPU-minutes."]}}